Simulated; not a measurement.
{"formula": "C6H6Br3N", "space_group": "P2_1/m", "property": "relaxed structure and formation energy", "method": {"name": "r²SCAN+rVV10", "program": "dft", "known_error": "On molecular and organic crystals with hydrogen in our tests, none with a Hubbard U, it put 14 formation energies 0.1 eV per atom below their measured enthalpies, and made volumes 5% too small, on average. Its competing phases and elements may have used any of our builds. Put on one zero, their energies agreed within 0.13 meV per atom in nine of ten, but about one magnetic run in fifty ended in another state."}, "notes": ["The hull is built from a list of measured and predicted phases of these elements, in the same method. Most of those were relaxed by a learned potential and then loosely by DFT, which in a few left the potential's cell as it was.", "The formation energy leaves out zero-point energy, which matters with so much hydrogen, and in our tests those of compounds rich in N–H bonds lay 0.06 to 0.19 eV per atom below their measured enthalpies.", "The cohesive energy is relative to free atoms, and not to free molecules.", "An organic compound can lie far above the hull and still keep, since its bonds change only over high barriers.", "The groups are judged by their atoms' distances, and leave out bonds to metals.", "A label such as C1 counts that element's sites, in the structure's order.", "The formation energy is relative to graphite, H₂ molecules, N₂ molecules and solid Br₂.", "Our list of phases has no other structure of this formula, so none was compared.", "In a crystal of molecules, the gap in r²SCAN+rVV10 was typically 35 to 45% narrower than by G₀W₀ in our tests."], "structure": {"cell": {"a": 8.303, "b": 6.491, "c": 8.462, "beta": 106.76}, "sites": [["C", "2e", 0.0025, 0.25, 0.4815], ["C", "2e", 0.065, 0.25, 0.6521], ["C", "2e", 0.1129, 0.25, 0.3854], ["C", "2e", 0.2377, 0.25, 0.7258], ["C", "2e", 0.2848, 0.25, 0.4617], ["C", "2e", 0.3497, 0.25, 0.6322], ["H", "2e", 0.0628, 0.25, 0.2522], ["H", "2e", 0.4346, 0.25, 0.9435], ["H", "2e", 0.484, 0.25, 0.6919], ["H", "2e", 0.868, 0.25, 0.422], ["H", "4f", 0.2653, 0.1181, 0.9529], ["N", "2e", 0.3026, 0.25, 0.9045], ["Br", "2e", 0.4371, 0.25, 0.3321], ["Br", "2e", 0.7054, 0.25, 0.0603], ["Br", "2e", 0.9184, 0.25, 0.787]], "relaxed_in": "r²SCAN+rVV10", "before_relaxation": {"source": "a measured one from the Crystallography Open Database", "space_group": "P2_1/m", "cell": {"a": 8.364, "b": 6.548, "c": 8.547, "beta": 106.82}, "sites": [["C", "2e", 0.004, 0.25, 0.4823], ["C", "2e", 0.0659, 0.25, 0.6508], ["C", "2e", 0.1122, 0.25, 0.3858], ["C", "2e", 0.2381, 0.25, 0.7243], ["C", "2e", 0.2834, 0.25, 0.4622], ["C", "2e", 0.3503, 0.25, 0.6313], ["H", "2e", 0.0701, 0.25, 0.27], ["H", "2e", 0.419, 0.25, 0.937], ["H", "2e", 0.4675, 0.25, 0.6814], ["H", "2e", 0.8867, 0.25, 0.4322], ["H", "4f", 0.272, 0.137, 0.949], ["N", "2e", 0.3032, 0.25, 0.9023], ["Br", "2e", 0.4347, 0.25, 0.3326], ["Br", "2e", 0.7054, 0.25, 0.0587], ["Br", "2e", 0.9209, 0.25, 0.7854]]}}, "values": {"formation_energy_eV_per_atom": -0.107, "energy_above_hull_meV_per_atom": 183, "cohesive_energy_eV_per_atom": 4.45, "band_gap_eV": 3.78, "gap_is_direct": true, "least_direct_gap_eV": 3.78, "density_g_per_cm3": 2.52, "volume_Å3_per_atom": 13.65, "magnetic_order": "none", "covalent_groups_of_non_metals_per_formula_unit": {"C6H6Br2N": 1}, "dimensions_of_bonding": 0, "is_polar": false, "nearest_neighbours_Å": {"H–N": 1.03, "C–H": 1.08, "C–C": 1.39, "C–Br": 1.89, "H–Br": 2.18}, "neighbours": {"C1, C3 and C6": "1 H at 1.08 Å and 2 C at 1.39 Å (C–C–C 118 to 120°)", "C2 and C5": "2 C at 1.39 Å (120 to 122° apart) and 1 Br at 1.89 to 1.90 Å", "C4": "2 C at 1.39 Å and 1 N at 1.45 Å", "H1, H3 and H4": "1 C at 1.08 Å", "H2": "1 N at 1.05 Å, facing 1 Br at 2.18 Å (N–H···Br 172°)", "H5": "1 N at 1.03 Å, facing 1 Br at 2.41 Å (N–H···Br 139°)", "N": "3 H (2 at 1.03 and 1 at 1.05 Å) and 1 C at 1.45 Å", "Br1 and Br3": "1 C at 1.89 to 1.90 Å", "Br2": "1 H at 2.18 Å"}, "lowest_mixture_of_other_formulas": [{"formula": "NH4Br", "space_group": "P-43m", "share_of_atoms": 0.375, "formation_energy_eV_per_atom": -0.6, "structure_is_from": "the Materials Project"}, {"formula": "C", "share_of_atoms": 0.375}, {"formula": "HBr", "space_group": "Cmc2_1", "share_of_atoms": 0.25, "formation_energy_eV_per_atom": -0.264, "structure_is_from": "the Materials Project"}], "energy_above_that_mixture_meV_per_atom": 183}, "measured": ["Measured at 133 K: a = 8.364 Å, b = 6.548 Å, c = 8.547 Å and β = 106.82° (Jones and Lozano, Acta Crystallographica E, 2003; COD 2202329). The relaxed volume is 2.5% smaller. In the measured cell, the relaxed fractional coordinates put every atom but H within 0.03 Å of its measured place, and every H within 0.16 Å. A measured place of H is often rough, above all where it was found with X-rays, which hardly see H and put it too near the atom that it is bonded to.", "Measured: volume 14.00 Å³/atom (133 K, diffraction)."], "notes_on_the_results": {"notes": ["DFT reaches this structure both by itself and after a learned potential has taken the relaxation's first steps. No distortion of lower symmetry was looked for, except any that an order of spins or orbitals brings, so the crystal may be unstable against one.", "The strongest bonds, judged by their lengths, form separate C₆H₆NBr₂ groups and single Br atoms, and the shortest contact between those is H–Br at 2.18 Å. Between atoms other than H it is N–Br at 3.22 Å.", "The relaxed crystal is itself among the listed phases, and the Materials Project or the COD lists a sample in its space group.", "No moments survive from a start with parallel spins.", "The band gap is direct, at the zone-boundary point k = (0.5, 0, 0). Here k is in the reciprocal axes of the conventional cell."]}, "run_times": {"relaxation_and_ground_state": ["The learned potential PET-MAD, first guess at the structure, which DFT may not use (32 atoms): 18 s on 4 vCPUs (Intel Xeon).", "r²SCAN+rVV10 single point, 2 runs (32 atoms, 24 k-points, spin-polarised): 7 to 8 s each on 16 vCPUs (AMD EPYC).", "r²SCAN+rVV10 relaxation, 4 runs (32 atoms): from 6 s (18 k-points, 5 steps) to 22 s (24 k-points, 10 steps) on 16 vCPUs, summing to 50 s.", "r²SCAN+rVV10 single point with band energies, 2 runs (32 atoms, 24 k-points): 7 s (bands at 17 k-points) and 11 s (bands at 76 k-points) on 16 vCPUs (AMD EPYC).", "Together these used 23 vCPU-minutes."]}}